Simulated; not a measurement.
{"formula": "Hf3Rh5", "space_group": "Cmmm", "property": "relaxed structure and formation energy", "method": {"name": "r²SCAN", "program": "dft", "known_error": "On alloys and other crystals with few anions or none in our tests, it missed measured formation enthalpies by 0.05 eV per atom and volumes by 1.5% on average. Its competing phases and elements may have used any of our builds. Put on one zero, their energies agreed within 0.13 meV per atom in nine of ten, but about one magnetic run in fifty ended in another state."}, "notes": ["A learned potential took the relaxation's first steps, and DFT finished it. No distortion of lower symmetry was looked for, except any that an order of spins or orbitals brings, so the crystal may be unstable against one.", "The values with spin–orbit coupling rest on a further run, with no atom moved. All the others leave it out.", "The hull is built from a list of measured and predicted phases of these elements, in the same method. Most of those were relaxed by a learned potential and then loosely by DFT, which in a few left the potential's cell as it was.", "In our tests the cohesive energies of 22 transition metals missed by 0.4 eV per atom on average, and a compound carries its elements' errors in proportion.", "The states at the Fermi level are averaged over about 0.1 eV.", "A label such as Hf1 counts that element's sites, in the structure's order.", "The formation energy is relative to hcp Hf and fcc Rh."], "values": {"formation_energy_eV_per_atom": -0.937, "energy_above_hull_meV_per_atom": 8, "cohesive_energy_eV_per_atom": 6.72, "band_gap_eV": 0.0, "states_at_fermi_level_per_eV_per_atom": 0.42, "unenhanced_sommerfeld_coefficient_mJ_per_K2_per_mol_of_atoms": 0.99, "density_g_per_cm3": 13.52, "volume_Å3_per_atom": 16.12, "magnetic_order": "none", "formation_energy_with_spin_orbit_eV_per_atom": -0.941, "band_gap_with_spin_orbit_eV": 0.0, "states_at_fermi_level_with_spin_orbit_per_eV_per_atom": 0.42, "dimensions_of_bonding": 3, "is_polar": false, "nearest_neighbours_Å": {"Hf–Rh": 2.62}, "neighbours": {"Hf1": "8 Rh (4 at 2.62 and 4 at 2.77 Å) and 4 Hf at 3.26 Å", "Hf2": "10 Rh at 2.70 to 2.92 Å and 2 Hf at 3.26 Å", "Rh1": "4 Hf at 2.75 Å and 8 Rh (4 at 2.77 and 4 at 2.95 Å) [cuboctahedron]", "Rh2": "6 Hf (2 at 2.77 and 4 at 2.80 Å) and 6 Rh (2 at 2.77 and 4 at 3.01 Å) [cuboctahedron]", "Rh3": "6 Hf (2 at 2.62, 2 at 2.70 and 2 at 2.92 Å) and 7 Rh (2 at 2.95, 4 at 3.01 and 1 at 3.08 Å)"}, "lowest_mixture_of_other_formulas": [{"formula": "Hf2Rh3", "space_group": "C2/m", "share_of_atoms": 0.625, "formation_energy_eV_per_atom": -0.948, "structure_is_by_analogy": true}, {"formula": "HfRh2", "space_group": "Cmmm", "share_of_atoms": 0.375, "formation_energy_eV_per_atom": -0.883, "structure_is_from": "Alexandria"}], "energy_above_that_mixture_meV_per_atom": -14}, "measured": ["Measured on Hf3Rh5 (Pbam): volume 15.90 Å³/atom (diffraction)."], "structure": {"cell": {"a": 7.179, "b": 8.466, "c": 4.243}, "sites": [["Hf", "2a", 0, 0, 0], ["Hf", "4j", 0, 0.2931, 0.5], ["Rh", "2b", 0.5, 0, 0], ["Rh", "4e", 0.25, 0.25, 0], ["Rh", "4h", 0.2146, 0, 0.5]], "relaxed_in": "r²SCAN", "before_relaxation": {"source": "a calculated one from the Alexandria database", "space_group": "Cmmm", "cell": {"a": 7.224, "b": 8.52, "c": 4.268}, "sites": [["Hf", "2a", 0, 0, 0], ["Hf", "4j", 0, 0.2928, 0.5], ["Rh", "2b", 0.5, 0, 0], ["Rh", "4e", 0.25, 0.25, 0], ["Rh", "4h", 0.2145, 0, 0.5]]}}, "notes_on_the_results": {"notes": ["The crystal lies 8 meV per atom above another structure of this formula, a measured one (COD 1523697) in space group Pbam. That structure has a formation energy of −0.945 eV per atom and 16.1 Å³ per atom, and is listed with 16 atoms in its primitive cell. On its own mesh of k-points, that structure's gap is zero in r²SCAN.", "No lower state came from starting with parallel or opposed spins."]}, "run_times": {"relaxation_and_ground_state": ["The learned potential PET-MAD, first guess at the structure, which DFT may not use (8 atoms): 16 s on 4 vCPUs (AMD EPYC).", "r²SCAN single point, 8 runs (8 atoms): from 12 s (250 k-points, light settings) to 30 s (686 k-points) on 4 vCPUs (Intel Xeon), summing to 2.7 min.", "r²SCAN single point, 4 runs (16 atoms, spin-polarised, light settings): from 20 s (5×5×5 k-mesh) to 33 s (160 k-points) on 16 vCPUs (Intel Xeon), summing to 1.8 min.", "r²SCAN relaxation, 2 runs (8 atoms): 12 s (300 k-points, 6 steps) and 13 s (686 k-points, 4 steps) on 16 vCPUs (Intel Xeon).", "r²SCAN single point with band energies (8 atoms, 336 k-points, bands at 275 k-points): 10 s on 16 vCPUs (AMD EPYC).", "r²SCAN single point with density of states (8 atoms, 192 k-points, 1,536-point k-mesh for the density of states): 7 s on 16 vCPUs (AMD EPYC).", "r²SCAN+SOC single point with density of states (8 atoms, 192 k-points, 1,536-point k-mesh for the density of states): 32 s on 16 vCPUs (AMD EPYC).", "Together these used 60 vCPU-minutes."]}}